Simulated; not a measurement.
{"formula": "RhZn3", "space_group": "Pm-3m", "property": "Bader charges", "method": {"name": "r²SCAN, with Bader's analysis of the density", "program": "our DFT code", "known_error": "In our tests on over 100 crystals, our DFT code's and VASP's mean charges of an element differed by 0.01 e in the median, and by about 0.3 e at most, in perchlorates, where our DFT code's match a calculation with all the electrons."}, "notes": ["A Bader charge is not an oxidation state: in a salt it's usually smaller, and in an alloy it also counts how the atoms share the space.", "Our own script averages the atoms' charges, and gives any maximum of the density on a bond between two like atoms of a non-metal or metalloid to those atoms.", "Electrons between the atoms, as in an electride, count as an atom's unless the density has a maximum there."], "caution": "The crystal's structure or ground state is in some doubt; see the notes after the results.", "structure": {"cell": {"a": 3.774}, "sites": [["Rh", "1a", 0, 0, 0], ["Zn", "3c", 0, 0.5, 0.5]], "relaxed_in": "r²SCAN", "starting_structure": "a calculated one from the Alexandria database"}, "values": {"mean_charges_e": {"Rh": -0.67, "Zn": 0.22}, "mean_basin_volumes_Å3": {"Rh": 17.3, "Zn": 12.1}}, "ground_state": {"method": "r²SCAN", "program": "our DFT code", "energy_above_hull_meV_per_atom": 25, "magnetic_order": "none"}, "notes_on_the_results": {"notes": ["The remaining notes are on the crystal's structure and ground state.", "The crystal lies 25 meV per atom above another structure of this formula, one from Alexandria in space group I4/mmm."]}, "run_times": {"this_property": ["Our DFT code, r²SCAN single point with Bader charges (4 atoms, 4,000 k-points): 9 s on 4 vCPUs (Intel Xeon)."]}}